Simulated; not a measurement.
{"formula": "KAsF6", "space_group": "R-3", "property": "effective masses", "method": {"name": "r²SCAN without spin–orbit coupling or phonons, as the bare bands' conductivity masses, averaged over each edge's carriers at 300 K", "program": "The DFT code and BoltzTraP2 26.3.1", "known_error": "We have no test on bands as narrow as its holes', whose masses depend strongly on the functional, and whose real carriers often hop as small polarons, while in our tests the electrons' masses of 12 semiconductors were 8% off HSE06's."}, "notes": ["A carrier's mass is the harmonic mean over directions.", "The distance to the next band is the least at one k-point, among the states within 0.1 eV of the edge.", "A density-of-states mass gives the effective density of states at 300 K, and can lie under the conductivity mass where a band isn't parabolic.", "The remaining notes are on the crystal's structure and ground state.", "The gap of a halide in r²SCAN is typically 25 to 35% too narrow, by our tests."], "values": {"electron_mass_mₑ": 0.93, "electron_masses_by_direction_mₑ": {"in the ab plane": 0.94, "along c": 0.92}, "electron_density_of_states_mass_mₑ": 0.91, "effective_density_of_conduction_states_at_300_K_per_cm3": 2.2e+19, "conduction_bottom_at": "Γ", "distance_to_the_next_conduction_band_eV": 4.69, "hole_mass_mₑ": 12, "hole_masses_by_direction_mₑ": {"in the ab plane": 10, "along c": 19}, "hole_density_of_states_mass_mₑ": 11, "effective_density_of_valence_states_at_300_K_per_cm3": 8.6e+20, "valence_top_at": "Γ", "distance_to_the_next_valence_band_eV": 0.06}, "structure": {"cell": {"a": 7.303, "c": 7.17}, "sites": [["K", "3a", 0, 0, 0], ["As", "3b", 0, 0, 0.5], ["F", "18f", 0.0682, 0.2181, 0.6421]], "relaxed_in": "r²SCAN", "starting_structure": "a measured one from the Crystallography Open Database"}, "ground_state": {"method": "r²SCAN", "program": "dft", "energy_above_hull_meV_per_atom": 0, "magnetic_order": "none"}, "run_times": {"this_property": ["r²SCAN single point with band energies, 3 runs (8 atoms, 100 k-points): from 10 s (bands at 96 k-points) to 13 s (bands at 209 k-points) on 4 vCPUs (AMD EPYC), summing to 33 s.", "r²SCAN single point with band energies, 2 runs (8 atoms, 100 k-points, bands at 320 k-points): 6 to 8 s each on 16 vCPUs (AMD EPYC).", "BoltzTraP2, band interpolation and Boltzmann transport (8 atoms, 4 bands, 365 irreducible k-points): 6 s on 4 vCPUs (Intel Xeon).", "Together these used 6.3 vCPU-minutes."]}}